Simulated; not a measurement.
{"formula": "Sr2Ag(PO4)2", "space_group": "C2/m", "property": "lattice thermal conductivity", "of": {"temperature_K": 300}, "method": {"name": "the phonons' Boltzmann equation with three-phonon, four-phonon and isotope scattering but none by spins, and wave-like tunnelling between branches, on forces from r²SCAN", "program": "The DFT code, phono3py 4.13 and FourPhonon 1.3, with our own scripts for the force constants", "known_error": "In our test of r²SCAN near 300 K on 44 crystals that are bonded in three dimensions, it lay typically 13% above single crystals' measured values and 50% above polycrystals', and one in ten was off by a factor of 2. None of those was a metal or a magnet, or held hydrogen."}, "notes": ["The crystal is taken as perfectly ordered, and any mixing of its elements on one kind of site, as in a solid solution, would usually lower the conductivity, and greatly if their masses differ widely.", "The conductivity is a mean over directions, for the perfect lattice as it is at 0 K, whether or not that survives to this temperature.", "The force constants were fitted to the forces in 54 randomly displaced supercells, with Born charges found by perturbation theory with PBEsol+U, on the crystal as relaxed in that, with a U of 5 eV on Ag.", "The strongest bonds set the cubic forces' share, which says little of a loosely held atom.", "The carriers' medians are weighted by the heat that each mode carries, and that of the free path needn't be the product of the other two. These medians follow whichever modes still carry the heat, so more scattering can raise them.", "Branches are counted from the lowest at each wavevector.", "The phonons' mesh has 630 wavevectors, and a listed mode's share of the heat is that of all its equivalent wavevectors together. The modes nearest Γ also stand for the longer waves that the mesh misses, so their shares, and those of the lowest frequencies, depend on the mesh. The four-phonon rates are sampled at random, so the lifetime and share of a mode that is scattered mostly that way can be far off.", "Tunnelling between branches is in the conductivity, and is left out of the shares of the heat and of the medians.", "An element's sites are numbered in the order in which the structure lists them.", "The heat capacity and the diffusivity too are the vibrations' alone.", "Wavevectors q are in the reciprocal axes of the conventional cell.", "The remaining notes are on the crystal's structure and ground state.", "r²SCAN can choose the wrong magnetic order, or give one to a crystal that really has none."], "caution": "The crystal's structure or ground state is in some doubt; see the notes after the results.", "structure": {"cell": {"a": 11.746, "b": 5.24, "c": 6.52, "beta": 105.82}, "sites": [["Ag", "2a", 0, 0, 0], ["Sr", "4i", 0.33, 0, 0.2847], ["P", "4i", 0.3509, 0, 0.7846], ["O", "4i", 0.2286, 0, 0.6227], ["O", "4i", 0.4498, 0, 0.6754], ["O", "8j", 0.1424, 0.2636, 0.0667]], "relaxed_in": "r²SCAN", "starting_structure": "a calculated one, made by putting other elements into a structure from the Materials Project or the Crystallography Open Database and relaxing it with the learned potential PET-OMat"}, "values": {"conductivity_W_per_m_K": 2.2, "conductivity_by_axis_W_per_m_K": {"a": 2.4, "b": 2.3, "c": 1.9}, "isotopically_pure_conductivity_W_per_m_K": 2.2, "conductivity_in_100_nm_grains_W_per_m_K": 1.8, "conductivity_by_axis_within_one_100_nm_grain_W_per_m_K": {"a": 1.9, "b": 2.0, "c": 1.6}, "frequency_below_which_heat_is_carried_in_100_nm_grains_cm-1": {"50%": 64, "90%": 214}, "percent_of_heat_by_the_lowest_three_branches_in_100_nm_grains": 64, "lattice_thermal_diffusivity_mm2_per_s": 1.1, "isochoric_heat_capacity_MJ_per_m3_K": 1.97, "heat_carriers": {"median_free_path_nm": 12, "median_speed_km_per_s": 2.5, "median_lifetime_ps": 4.8, "percent_of_heat_capacity_that_carries_half_the_heat": 1.2}, "frequency_below_which_heat_is_carried_cm-1": {"50%": 54, "90%": 177}, "percent_of_heat_by_frequency_cm-1": {"0 to 50": 45, "50 to 100": 30, "100 to 150": 12, "150 to 200": 4, "200 to 250": 2, "250 to 300": 2, "over 300": 4}, "percent_of_heat_by_branch": {"1": 19, "2": 28, "3": 23, "4": 4, "5": 2, "6": 2, "7 to 39": 21}, "modes_that_carry_the_most_heat": [{"branch": 3, "at": "q = (1/5, 0, 0)", "equivalent_wavevectors": 2, "frequency_cm-1": 32, "speed_km_per_s": 5.3, "lifetime_ps": 24, "percent_of_heat": 3.5}, {"branch": 2, "at": "q = (0, 0, 1/7)", "equivalent_wavevectors": 2, "frequency_cm-1": 20, "speed_km_per_s": 2.7, "lifetime_ps": 53, "percent_of_heat": 2.7}, {"branch": 2, "at": "q = (1/5, 1/9, 0)", "equivalent_wavevectors": 4, "frequency_cm-1": 27, "speed_km_per_s": 3.0, "lifetime_ps": 24, "percent_of_heat": 2.3}, {"branch": 3, "at": "q = (0, 1/9, 0)", "equivalent_wavevectors": 2, "frequency_cm-1": 40, "speed_km_per_s": 5.3, "lifetime_ps": 11, "percent_of_heat": 2.1}, {"branch": 3, "at": "q = (1/5, 1/9, 0)", "equivalent_wavevectors": 4, "frequency_cm-1": 50, "speed_km_per_s": 5.1, "lifetime_ps": 7.4, "percent_of_heat": 2.1}, {"branch": 1, "at": "q = (1/5, 0, 0)", "equivalent_wavevectors": 2, "frequency_cm-1": 16, "speed_km_per_s": 2.7, "lifetime_ps": 55, "percent_of_heat": 2.0}, {"branch": 3, "at": "q = (1/5, 0, −1/7)", "equivalent_wavevectors": 2, "frequency_cm-1": 45, "speed_km_per_s": 4.9, "lifetime_ps": 9.9, "percent_of_heat": 1.6}, {"branch": 2, "at": "q = (1/5, 0, 0)", "equivalent_wavevectors": 2, "frequency_cm-1": 17, "speed_km_per_s": 2.8, "lifetime_ps": 37, "percent_of_heat": 1.5}], "heat_capacity_weighted_anharmonic_linewidth_percent_of_frequency": 3.2, "cubic_forces_at_classical_thermal_displacements_percent_of_harmonic": 15, "four_phonon_percent_of_heat_carrying_phonons_scattering": 15, "tunnelling_percent_of_conductivity": 12}, "ground_state": {"method": "r²SCAN", "program": "dft", "energy_above_hull_meV_per_atom": 4, "magnetic_order": "antiferromagnetic"}, "notes_on_the_results": {"notes": ["The forces are those of the antiferromagnetic state that was calculated, at 0 K. Its spins then have less symmetry than the crystal, so the fit averages the force constants over their domains, and misses the harmonic forces by 0.8%. Heat that the spins carry is left out, and so is their scattering of phonons. That scattering would lower the lattice's part, above all where the spins are disordered. In our test at 300 K, MnF₂, MnO and MnTe, and NiO and Fe₂O₃ with a U, came out at 0.7 to 1.4 times their measured conductivities, but Cr₂O₃ at 3.4 times.", "The conductivity would be 18% higher without four-phonon scattering, and unchanged in the relaxation-time approximation.", "Our own correction for the longest sound waves, which phono3py's mesh samples poorly, gives 11% of the conductivity.", "The grains' walls are taken to scatter every phonon. The conductivity in grains includes 0.26 W/(m K) of tunnelling, which was calculated again with the walls' scattering added to the modes' widths. The values by axis within one grain include tunnelling.", "Tunnelling isn't calculated again for the mean values without four-phonon scattering and with one isotope of each element, but is held at 0.26 W/(m K).", "By the fitted force constants, the lowest optical mode at Γ is 83 cm⁻¹, moving the atoms mostly along b, with 84% of its kinetic energy on Sr and 11% on O; and the lowest mode of the waves that double the cell, at q = (0, 0, 1/2), is 42 cm⁻¹, moving the atoms mostly along b, with 49% of its kinetic energy on Sr, 21% on Ag and 21% on O (17% on O3). A mode can be low because its atoms are heavy, so these shares needn't show which atom is held most loosely.", "A separate calculation of its harmonic spectrum, by frozen waves, found no imaginary mode at its own wavevectors.", "The remaining notes are on the crystal's structure and ground state.", "Without a U, the gap in r²SCAN of a compound with moments on an open d shell can be several times too narrow."]}, "run_times": {"this_property": ["Drawing of randomly displaced supercells: 3 s on 4 vCPUs (AMD EPYC).", "r²SCAN single point, 58 runs (spin-polarised): from 21 s (104 atoms, 4 k-points) to 1.9 min (130 atoms, 12 k-points) on 16 vCPUs, summing to 45 min.", "PBEsol+U single point, 4 runs (26 atoms, spin-polarised): from 12 s (32 k-points) to 26 s (128 k-points) on 16 vCPUs, summing to 74 s.", "PBEsol+U search for the lowest filling of the orbitals (26 atoms, 8 k-points, spin-polarised, light settings): 17 s on 4 vCPUs (AMD EPYC).", "PBEsol+U relaxation (26 atoms, 60 k-points, spin-polarised, 6 steps): 28 s on 16 vCPUs (AMD EPYC).", "PBEsol+U single point with band energies, 3 runs (26 atoms, 108 k-points, spin-polarised): from 27 s (bands at 15 k-points) to 54 s (bands at 224 k-points) on 16 vCPUs (AMD EPYC), summing to 2.0 min.", "PBEsol+U DFPT permittivity and Born charges with their ground state (26 atoms, 75 k-points, further k-points of its own for the field's response, spin-polarised): 2.6 min on 16 vCPUs (AMD EPYC).", "phono3py and FourPhonon, phonon Boltzmann transport with three-phonon scattering and randomly sampled four-phonon processes, after a fit of force constants to given forces (13 atoms, 630 three-phonon q-points): 4.5 min on 16 vCPUs (Intel Xeon).", "Together these used 15 vCPU-hours."]}}